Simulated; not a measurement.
{"formula": "MgNb2O6", "space_group": "Pbcn", "property": "effective masses", "method": {"name": "r²SCAN without spin–orbit coupling or phonons, as the bare bands' conductivity masses, averaged over each edge's carriers at 300 K", "program": "The DFT code and BoltzTraP2 26.3.1"}, "notes": ["A carrier's mass is the harmonic mean over directions.", "The distance to the next band is the least at one k-point, among the states within 0.1 eV of the edge.", "The remaining notes are on the crystal's structure and ground state.", "In a wide-gap oxide of Ti, V, Nb, Ta, Mo or W, the gap in r²SCAN is typically 0 to 15% below the measured edge of absorption, by our tests."], "caution": "Some of these results are doubtful; see the notes after them.", "values": {"electron_mass_mₑ": 5.8, "electron_masses_by_direction_mₑ": {"along c": 3.9, "along b": 4.7, "along a": 23}, "electron_density_of_states_mass_mₑ": 7.4, "effective_density_of_conduction_states_at_300_K_per_cm3": 5e+20, "conduction_bottom_at": "Γ", "distance_to_the_next_conduction_band_eV": 0.0, "hole_mass_mₑ": 4.3, "hole_masses_by_direction_mₑ": {"along c": 3.0, "along b": 4.8, "along a": 6.5}, "hole_density_of_states_mass_mₑ": 4.8, "effective_density_of_valence_states_at_300_K_per_cm3": 2.6e+20, "valence_top_at": "Γ", "distance_to_the_next_valence_band_eV": 0.0}, "structure": {"cell": {"a": 14.218, "b": 5.716, "c": 5.028}, "sites": [["Mg", "4c", 0, 0.1654, 0.25], ["Nb", "8d", 0.1597, 0.3161, 0.748], ["O", "8d", 0.0793, 0.1154, 0.5904], ["O", "8d", 0.0958, 0.3948, 0.0714], ["O", "8d", 0.2444, 0.3751, 0.4202]], "relaxed_in": "r²SCAN", "starting_structure": "a measured one from the Crystallography Open Database"}, "ground_state": {"method": "r²SCAN", "program": "dft", "energy_above_hull_meV_per_atom": 0, "magnetic_order": "none"}, "notes_on_the_results": {"on_the_method": {"known_error": "We have no test on bands as narrow as its electrons' and holes', whose masses depend strongly on the functional, and whose real carriers often hop as small polarons."}}, "run_times": {"this_property": ["r²SCAN single point with band energies, 5 runs (36 atoms, 24 k-points): from 23 s (bands at 33 k-points) to 1.7 min (bands at 320 k-points) on 16 vCPUs, summing to 4.2 min.", "r²SCAN single point with band energies (36 atoms, 24 k-points, bands at 4 k-points): 31 s on 4 vCPUs (AMD EPYC).", "BoltzTraP2, band interpolation and Boltzmann transport (36 atoms, 19 bands, 437 irreducible k-points): 13 s on 4 vCPUs (AMD EPYC).", "Together these used 71 vCPU-minutes."]}}